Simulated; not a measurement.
{"title": "Ligand's removal by adsorbed hydrogen, on bare Mo(110): first HCl dissociates at a bond to H; and in this step the two parts join again and leave", "sort": "ligand's removal by adsorbed hydrogen", "process": "Steps of this sort occur in the reducing step of a metal's deposition. These molecules and this surface are one of many combinations that were calculated for comparison, and need not be a working process.", "equation": "Cl* + H* → HCl", "notation": "A star marks what is bound to the surface.", "surface": "bare Mo(110), carrying the product of HCl → Cl* + H*", "molecules": ["HCl, hydrogen chloride"], "series": [{"series": "on several surfaces: first HCl dissociates at a bond to H; and in this step the two parts join again and leave", "what_changes": "the surface", "here": "bare Mo(110)"}, {"series": "on bare Mo(110): first HL dissociates at a bond to H; and in this step the two parts join again and leave", "what_changes": "the ligand L", "here": "Cl"}], "method": {"slab": "The slab was cut from the bulk crystal, with 4 atomic layers. The lowest 2 are held at the bulk's places. The cell has r²SCAN+rVV10's own lattice constants. For this record DFT relaxed all but the 32 held atoms of the slab's 66 (Mo₆₄HCl), in a periodic cell of 10.89 by 10.89 Å at 109° (1.12 nm²) that is 22.5 Å high.", "dft": "Plane-wave PAW DFT in our DFT code, with a cutoff of 510 eV (around which the plane waves fade out), a 3×3 mesh of k-points centred on Γ, Gaussian smearing of 0.2 eV and a dipole correction. Each gas is one molecule in a box, at the same cutoff. Structures were converged on r²SCAN+rVV10's own forces, to 0.03 eV/Å unless a doubt says otherwise, by our optimiser, in which a learned potential only chooses the next point. Each energy is then a single point with a search for lower electronic states, magnetic ones included. The values in rev-vdW-DF2 and RPBE are such single points on r²SCAN+rVV10's structures, and not those methods' own minima or saddles. RPBE has no dispersion term, so can put a state that dispersion binds, as it does a large adsorbed molecule, far too high.", "search": "Paths were searched with the potential PET-MAD (PET-MAD-S 1.6, learned from r²SCAN without spin), with D3(BJ) added. From 1 choice of reacting atoms it relaxed 160 poses with the bonds half made, tried to climb from 1 of them to saddles, and drove the bonds from 20 other starts, and found 20 paths, repeats included. A second learned potential made 65 further searches for saddles. One of the lowest paths was then tried in DFT. A lower path, or another reaction altogether, may exist.", "zero_point_terms": "They are harmonic, from the vibrations of 7 atoms at and around the reacting bonds, with all the others held. Each is for r²SCAN+rVV10's own states, and needn't suit a method whose value is between others.", "warnings": "The optimiser's points go through the program's interface for dynamics, which can warn of a trajectory's energy whenever the search jumps to an unrelated structure. A real change of electronic state at a given structure shows against its single point, and is then listed as a doubt."}, "known_errors": ["Too few measurements were found to check this sort of step. Against the barrier to H₂'s desorption from Cu(111), derived from experiments, r²SCAN+rVV10 was 0.10 eV too high (11% of its size). On the same structures the error was 0.01 eV (1%) in rev-vdW-DF2, 0.01 eV (1%) in RPBE.", "In 97 random steps of this kind, searched with one potential, a second search with twice the tries found a path more than 0.1 eV lower, or one with no barrier, in 16, where barriers averaged 0.9 eV. Three slower ones hadn't ended, and neither search can find a mechanism that wasn't among its routes.", "On our structures, mostly of non-metals, VASP's single points repeated 133 of r²SCAN+rVV10's barriers to 0.008 eV on average (1% of their mean size), and 159 reaction energies to 0.012 eV (1%). A finer k-mesh moved such values by under 0.01 eV on average (under 1%), and by 0.17 eV at most.", "Energies are electronic ones, extrapolated to no smearing, with no zero-point, thermal or entropy terms and no spin–orbit coupling. They hold for this slab and coverage, and the slab's size wasn't varied for this case."], "reacting_bonds": {"site_and_mechanism": "from neighbouring sites", "bonds_to_form": ["H66–Cl65"], "bonds_free_to_break_or_stay": ["H66–Mo52", "H66–Mo63", "H66–Mo64", "Cl65–Mo49", "Cl65–Mo52", "Cl65–Mo53"]}, "outcome": "No saddle was found. The atoms were dragged into the product's bonding, and fell out of it when they were let go. So as far as it was followed, the step needs only the rise to the products apart. The rest of the way to the gas wasn't calculated.", "values": [{"quantity": "rise with no saddle", "definition": "The energy of the products apart less that of the surface before the step. r²SCAN+rVV10 found no saddle on the way. The other methods didn't test for one.", "eV": {"r²SCAN+rVV10": 3.11, "rev-vdW-DF2": 2.84, "RPBE": 2.19}, "agreement": "The slab's 2 methods with dispersion span 0.27 eV, or 9% of r²SCAN+rVV10's value.", "zero_point_term_to_add_eV": {"r²SCAN+rVV10": -0.03}}, {"quantity": "reaction energy", "definition": "The energy of the products apart less that of the surface before the step. It's negative where the step releases energy. The surface after was relaxed from this path's end, and may not be in its lowest form.", "eV": {"r²SCAN+rVV10": 3.11, "rev-vdW-DF2": 2.84, "RPBE": 2.19}, "agreement": "The slab's 2 methods with dispersion agree on the sign, and span 0.27 eV, or 9% of r²SCAN+rVV10's value. RPBE, without dispersion, has the same sign as r²SCAN+rVV10.", "zero_point_term_to_add_eV": {"r²SCAN+rVV10": -0.03}}], "notes": ["A separate search over sites and conformers found no product of this equation alone that lies more than 0.05 eV below this path's."], "states": {"about": "All of these are r²SCAN+rVV10's, unless a key names another method. An atom's number is its place in the cell, and a bonded neighbour is any atom within about 1.3 times the sum of the covalent radii, which at a saddle can be a mere contact. Energies count from the surface before the step, with any arriving gas far away. Stiff vibrations are the harmonic ones above 1300 cm⁻¹, of the atoms around the reacting bonds alone. Where a molecule has no bound empty level, its LUMO is a state of its box. A d band's centre is taken from 10 eV below the Fermi level to 5 eV above. The dipole is the whole cell's, and is positive where its positive end is on top.", "in_order": [{"state": "the surface before the step", "is": "a minimum", "energy_eV": 0.0, "lengths_Å": {"H66–Cl65": 3.3, "H66–Mo52": 2.02, "H66–Mo63": 2.01, "H66–Mo64": 1.94, "Cl65–Mo49": 2.49, "Cl65–Mo52": 2.58, "Cl65–Mo53": 2.55}, "bonded_neighbours_Å": {"Mo49": "Cl65 2.49, 10 Mo at 2.64 to 3.17", "Mo52": "H66 2.02, Cl65 2.58, 10 Mo at 2.69 to 3.15", "Mo53": "Cl65 2.55, 10 Mo at 2.65 to 3.17", "Mo63": "H66 2.01, 10 Mo at 2.66 to 3.14", "Mo64": "H66 1.94, 10 Mo at 2.63 to 3.16", "Cl65": "Mo49 2.49, Mo53 2.55, Mo52 2.58", "H66": "Mo64 1.94, Mo63 2.01, Mo52 2.02"}, "bader_charges_e": {"Mo49": 0.16, "Mo52": 0.26, "Mo53": 0.12, "Mo63": 0.1, "Mo64": 0.13, "Cl65": -0.64, "H66": -0.49}, "work_function_eV": 4.68, "d_band_centres_from_the_fermi_level_eV": {"Mo49": -0.41, "Mo52": -0.52, "Mo53": -0.42, "Mo63": -0.45, "Mo64": -0.44}, "dipole_e_Å": 0.11}, {"state": "the path's start", "is": "a minimum", "energy_eV": 0.0, "lengths_Å": {"H66–Cl65": 3.55, "H66–Mo52": 2.01, "H66–Mo63": 2.04, "H66–Mo64": 1.93, "Cl65–Mo49": 3.6, "Cl65–Mo52": 2.58, "Cl65–Mo53": 2.56}, "other_bonds_since_the_reactants": "Mo56–Cl65 formed"}, {"state": "the path's end", "is": "no minimum, but the point to which the atoms were dragged", "energy_eV": 2.9, "lengths_Å": {"H66–Cl65": 1.29, "H66–Mo52": 3.3, "H66–Mo63": 5.55, "H66–Mo64": 4.75, "Cl65–Mo49": 4.82, "Cl65–Mo52": 4.37, "Cl65–Mo53": 4.32}}, {"state": "the surface after the step", "is": "a minimum", "bonded_neighbours_Å": {"Mo49": "10 Mo at 2.65 to 3.15", "Mo52": "10 Mo at 2.65 to 3.14", "Mo53": "10 Mo at 2.65 to 3.14", "Mo63": "10 Mo at 2.65 to 3.15", "Mo64": "10 Mo at 2.65 to 3.15"}, "bader_charges_e": {"Mo49": -0.07, "Mo52": -0.07, "Mo53": -0.07, "Mo63": -0.07, "Mo64": -0.07}, "work_function_eV": 4.74, "dipole_e_Å": 0.08}, {"state": "the leaving gas", "is": "a molecule of HCl", "lengths_Å": {"H66–Cl65": 1.28}, "stiff_vibrations_per_cm": [2970], "bonded_neighbours_Å": {"Cl65": "H66 1.28", "H66": "Cl65 1.28"}, "bader_charges_e": {"Cl65": -0.29, "H66": 0.29}, "homo_lumo_gap_eV": {"r²SCAN+rVV10": 7.77}}]}, "structures": {"about": "Positions in Å of the reacting groups and the atoms that hold them, with the vacuum along +z. The slab is periodic in its plane, so two bonded atoms may be printed a cell apart. The minima and saddles are r²SCAN+rVV10's.", "the path's start": "Mo49 3.55 5.18 12.58; Mo52 4.53 2.57 12.64; Mo53 6.31 5.14 12.62; Mo56 7.33 2.51 12.63; Mo63 2.74 0.00 12.60; Mo64 1.81 2.59 12.60; Cl65 6.04 3.47 14.54; H66 3.08 1.68 13.72", "the surface after the step": "Mo49 3.63 5.13 12.59; Mo52 4.54 2.57 12.59; Mo53 6.35 5.13 12.59; Mo56 7.26 2.57 12.59; Mo63 2.73 0.00 12.59; Mo64 1.81 2.57 12.58"}, "run_times": ["search for the lowest product with the learned potential PET-MAD and D3(BJ), 2 runs (66 atoms): 70 to 174 s each on 16 vCPUs (AMD EPYC).", "first guesses at the step's saddles with the learned potential PET-MAD and D3(BJ), 2 runs (66 atoms): 211 to 219 s each on 16 vCPUs (AMD EPYC).", "relaxations with a learned potential, and not DFT, 2 runs (64 to 66 atoms): 5 to 24 s each on one shared H100.", "checks of the proposed structures with the learned potential PET-MAD and D3(BJ), 2 runs (66 atoms): 16 to 28 s each on 8 vCPUs (AMD EPYC).", "r²SCAN+rVV10 relaxation in our DFT code, with the learned potential PET-MAD choosing the steps, 9 runs (64 to 66 atoms): 86 to 184 s each on 16 vCPUs (AMD EPYC, Intel Xeon).", "r²SCAN+rVV10 single point in our DFT code, with a search for lower electronic states, 11 runs (64 to 66 atoms): 535 to 1,194 s each on 16 vCPUs (AMD EPYC, Intel Xeon).", "r²SCAN+rVV10 relaxation of a molecule in our DFT code, with the learned potential PET-MAD choosing the steps, 2 runs (2 atoms): 10 to 37 s each on 8 vCPUs (AMD EPYC, Intel Xeon).", "r²SCAN+rVV10 single point of a molecule in our DFT code, with a search for lower electronic states, 2 runs (2 atoms): 14 to 42 s each on 8 vCPUs (AMD EPYC, Intel Xeon).", "search for the step's paths with the learned potential PET-MAD and D3(BJ) (66 atoms): 563 s on 16 vCPUs (AMD EPYC).", "searches for saddles and their ends with a learned potential, and not DFT, 2 runs (66 atoms): 3 to 27 s each on one shared H100.", "r²SCAN+rVV10 search for saddles and their ends in our DFT code, with the learned potential PET-MAD choosing the steps (66 atoms): 3,223 s on 16 vCPUs (AMD EPYC).", "rev-vdW-DF2 single point of a molecule in our DFT code, with a search for lower electronic states (2 atoms): 18 s on 8 vCPUs (AMD EPYC).", "RPBE single point of a molecule in our DFT code, with a search for lower electronic states (2 atoms): 9 s on 8 vCPUs (AMD EPYC).", "rev-vdW-DF2 single point in our DFT code, with a search for lower electronic states, 2 runs (64 to 66 atoms): 376 to 472 s each on 16 vCPUs (AMD EPYC).", "RPBE single point in our DFT code, with a search for lower electronic states, 2 runs (64 to 66 atoms): 329 to 407 s each on 16 vCPUs (AMD EPYC).", "r²SCAN+rVV10 force constants by finite differences in our DFT code, 2 runs (64 to 66 atoms): 1,013 to 1,333 s each on 16 vCPUs (AMD EPYC).", "r²SCAN+rVV10 force constants by finite differences in our DFT code (2 atoms): 35 s on 8 vCPUs (AMD EPYC)."]}